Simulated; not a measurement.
{"material": "BaZr₀.₅Ge₀.₅O₃/BaTiO₃ on KTaO₃(001)", "family": "junctions of perovskite oxides", "design": {"substrate": "KTaO3", "face": "001", "first": "BaZr0.5Ge0.5O3", "second": "BaTiO3"}, "junction": "BaZr₀.₅Ge₀.₅O₃/BaTiO₃ on KTaO₃(001)", "structure": "perovskite", "substrate": "KTaO₃", "face": "(001)", "method": {"program": "dft", "version": "0.2.0 for most permittivities and relaxations of superlattices", "settings": "PAW at 520 eV. Each layer is relaxed in r²SCAN as a strained bulk crystal. Its band edges are those of a dielectric-dependent hybrid, which is PBE0 with its share of exact exchange set once to the inverse of the layer's electronic permittivity in r²SCAN. r²SCAN adds the shifts from a finer k-mesh and from spin–orbit coupling. The potentials at the atoms of an r²SCAN superlattice line up the two layers, whose middles are held while the interfaces relax, and the barriers are the mean of its two interfaces'."}, "check_against_measurements": {"summary": "The barrier for holes was compared with five measured junctions (Schafranek et al., 2011; Treske et al., 2015; Baniecki et al., 2017; Kim et al., 2019; Hoffmann et al., 2026), which are too few for a verdict. Two of the five are photoemission values that their authors think 0.3 and 0.4 eV too small, and two more junctions were left out since laboratories disagree. Its mean error was 0.58 eV in a value, more than the measured values' mean size of 0.34 eV, and 0.43 eV in a change between two junctions, which beats predicting no change (0.73 eV) only through one of the five. Two barriers calculated as 1.1 eV were measured as 0.16 and 0.30 eV, and one calculated as −0.54 eV as 0.15 eV. HSE06, which hadn't been chosen beforehand, did better on the same five, with 0.37 eV in a value and 0.16 eV in a change. The barrier for electrons did worse than predicting no change, with a mean error of 1.2 eV on six junctions, whose values were derived from valence offsets and gaps, or from tunnelling fits that their authors call underestimates (Kim et al., 2017 and 2019; Cho et al., 2021). Alloys and the gaps are unchecked.", "properties": {"barrier for holes": {"bar": "missed, with too few cases, an error in a change of 0.43 eV, against a bar of 0.35 and 0.73 for predicting no change, and an error in a value of 0.58 eV, against a bar of 0.17", "least_change_taken_as_resolved": "0.75 eV"}}, "failed": {"barrier for electrons": "an error in a change of 0.83 eV, against a bar of 0.13 and 0.27 for predicting no change"}}, "warnings": "An alloy is one small ordered cell, the interfaces are undoped, and the atoms don't vibrate. Whether a layer could be grown, or would relax its strain, separate or take another structure, is untested. Each bulk layer keeps a centre of inversion, so a ferroelectric is calculated unpolarised. The superlattice's free planes can polarise. In five junctions with a titanate, barring their moves in the plane changed the r²SCAN line-up by up to 0.05 eV. Relaxed in the DFT code's r²SCAN, eleven alloys' lattice constants lay from 0.1% below to 0.8% above the interpolated ones, so an alloy's strains can be out by that much. Two B cations in equal amounts are in rock-salt order, whose gap may be far from a random alloy's. The layers share an AO plane at one interface and a BO₂ plane at the other, and the barriers are the mean of the two. Those planes leave no charge even where the cations' valences differ, so any electron gas is left out.", "definitions": "The barrier for electrons is the second layer's conduction edge less the first's, and that for holes is the first's valence edge less the second's. Of the four methods, the last is the result, and the only one that the check against measurements speaks of. The substrate only sets the lattice in the plane. Strain is positive under tension, against a lattice that in an alloy is interpolated linearly between calculated ones.", "barriers_from_the_first_layer_into_the_second_eV": {"r²SCAN": {"electrons": -2.298, "holes": -0.112}, "HSE06": {"electrons": -2.245, "holes": -0.194}, "dielectric-dependent hybrid": {"electrons": -2.443, "holes": -0.52}, "that hybrid with spin–orbit coupling": {"electrons": -2.427, "holes": -0.524}}, "calculated_alignment": "straddling (type I)", "layers": [{"material": "BaZr₀.₅Ge₀.₅O₃", "is_an_ordered_model_of_an_alloy": true, "strains_along_the_cell_vectors_in_the_plane_percent": [-1.76, -1.76], "principal_strains_in_the_plane_percent": [-1.76, -1.76], "strain_along_the_growth_percent": 0.64, "mean_bonds_A": {"Zr–O": 2.097, "Ge–O": 1.925}, "mean_B_O_B_angles_degrees": {"in the plane": 180.0, "across the plane": 180.0}, "electronic_permittivity_r2scan": 4.46, "share_of_exact_exchange": 0.224, "orbitals_of_the_edges_r2scan": {"valence": {"O 2p": 1.0}, "conduction": {"O 2p": 0.157, "Zr 4d": 0.84}}, "gap_eV": {"r²SCAN": 4.583, "HSE06": 5.662, "dielectric-dependent hybrid": 6.175, "that hybrid with spin–orbit coupling": 6.147}, "structure_before_relaxing_A": {"symbols": ["O", "O", "O", "O", "O", "O", "O", "O", "O", "O", "O", "O", "Zr", "Ge", "Ge", "Zr", "Ba", "Ba", "Ba", "Ba"], "cell": [[5.643, 0.0, 0.0], [0.0, 5.643, 0.0], [0.0, 0.0, 8.209923]], "positions": [[1.269675, 1.551825, -0.205254], [4.091175, 1.269675, 0.205254], [1.551825, 4.373325, -0.205254], [4.373325, 4.091175, 0.205254], [0.282142, 0.0, 2.052481], [2.539358, 2.8215, 2.052481], [1.269675, 1.551825, 4.310216], [4.091175, 1.269675, 3.899707], [1.551825, 4.373325, 4.310216], [4.373325, 4.091175, 3.899707], [-0.282142, 0.0, 6.157442], [3.103642, 2.8215, 6.157442], [0.0, 0.0, 0.0], [2.8215, 2.8215, 0.0], [0.0, 0.0, 4.104961], [2.8215, 2.8215, 4.104961], [2.8215, 0.0, 2.052481], [0.0, 2.8215, 2.052481], [2.8215, 0.0, 6.157442], [0.0, 2.8215, 6.157442]]}, "structure_after_relaxing_A": {"symbols": ["O", "O", "O", "O", "O", "O", "O", "O", "O", "O", "O", "O", "Zr", "Ge", "Ge", "Zr", "Ba", "Ba", "Ba", "Ba"], "cell": [[5.643, 0.0, 0.0], [0.0, 5.643, 0.0], [-0.000919, 0.0, 8.174819]], "positions": [[1.473728, 1.474685, 8.174691], [4.168352, 1.474617, 0.000133], [1.473729, 4.168383, 8.174686], [4.168353, 4.168315, 0.000127], [-0.000123, 2e-06, 2.121131], [2.821163, 2.821502, 1.966278], [1.346393, 1.346883, 4.087542], [4.295687, 1.346815, 4.087282], [1.346394, 4.296185, 4.087537], [4.295688, 4.296117, 4.087277], [5.642204, -2e-06, 6.053688], [2.820918, 2.821498, 6.20854], [0.0, 0.0, -0.0], [2.8215, 2.8215, -0.0], [-0.000459, 0.0, 4.087409], [2.821041, 2.8215, 4.087409], [2.821292, 6e-06, 2.043721], [-0.000251, 2.821506, 2.043688], [2.820789, -6e-06, 6.131097], [-0.000668, 2.821494, 6.131131]]}}, {"material": "BaTiO₃", "is_an_ordered_model_of_an_alloy": false, "strains_along_the_cell_vectors_in_the_plane_percent": [-0.11, -0.11], "principal_strains_in_the_plane_percent": [-0.11, -0.11], "strain_along_the_growth_percent": 0.07, "mean_bonds_A": {"Ti–O": 1.996}, "mean_B_O_B_angles_degrees": {"in the plane": 180.0, "across the plane": 180.0}, "electronic_permittivity_r2scan": 6.04, "share_of_exact_exchange": 0.166, "orbitals_of_the_edges_r2scan": {"valence": {"O 2p": 1.0}, "conduction": {"Ti 3d": 1.0}}, "gap_eV": {"r²SCAN": 2.173, "HSE06": 3.223, "dielectric-dependent hybrid": 3.212, "that hybrid with spin–orbit coupling": 3.197}, "structure_before_relaxing_A": {"symbols": ["O", "O", "O", "O", "O", "O", "O", "O", "O", "O", "O", "O", "Ti", "Ti", "Ti", "Ti", "Ba", "Ba", "Ba", "Ba"], "cell": [[5.643, 0.0, 0.0], [0.0, 5.643, 0.0], [0.0, 0.0, 7.993095]], "positions": [[1.269675, 1.551825, -0.19985], [4.091175, 1.269675, 0.19985], [1.551825, 4.373325, -0.19985], [4.373325, 4.091175, 0.19985], [0.282118, 0.0, 1.998274], [2.539382, 2.8215, 1.998274], [1.269675, 1.551825, 4.196397], [4.091175, 1.269675, 3.796698], [1.551825, 4.373325, 4.196397], [4.373325, 4.091175, 3.796698], [-0.282118, 0.0, 5.994821], [3.103618, 2.8215, 5.994821], [0.0, 0.0, 0.0], [2.8215, 2.8215, 0.0], [0.0, 0.0, 3.996547], [2.8215, 2.8215, 3.996547], [2.8215, 0.0, 1.998274], [0.0, 2.8215, 1.998274], [2.8215, 0.0, 5.994821], [0.0, 2.8215, 5.994821]]}, "structure_after_relaxing_A": {"symbols": ["O", "O", "O", "O", "O", "O", "O", "O", "O", "O", "O", "O", "Ti", "Ti", "Ti", "Ti", "Ba", "Ba", "Ba", "Ba"], "cell": [[5.643, 0.0, 0.0], [0.0, 5.643, 0.0], [0.0, 0.0, 7.993716]], "positions": [[1.410785, 1.410812, 7.993655], [4.232285, 1.410688, 6.1e-05], [1.410715, 4.232312, 7.993655], [4.232215, 4.232188, 6.1e-05], [7.4e-05, 4.6e-05, 1.998429], [2.821426, 2.821546, 1.998429], [1.410785, 1.410812, 3.996919], [4.232285, 1.410688, 3.996797], [1.410715, 4.232312, 3.996919], [4.232215, 4.232188, 3.996797], [5.642926, -4.6e-05, 5.995287], [2.821574, 2.821454, 5.995287], [0.0, 0.0, 0.0], [2.8215, 2.8215, 0.0], [0.0, 0.0, 3.996858], [2.8215, 2.8215, 3.996858], [2.821514, -8e-06, 1.998429], [-1.4e-05, 2.821492, 1.998429], [2.821486, 8e-06, 5.995287], [1.4e-05, 2.821508, 5.995287]]}}], "superlattice": {"thicknesses_A": {"BaTiO₃": 22.0, "BaZr₀.₅Ge₀.₅O₃": 26.6}, "atoms_held": [1, 3, 6, 8, 11, 14, 17, 20, 23, 26, 29, 31, 34, 36, 39, 42, 45, 48, 51, 53, 56, 59, 63, 66, 70, 73, 76, 79, 82, 85, 89, 92, 95, 98, 102, 105, 108, 111, 115, 118], "structure_before_relaxing_A": {"symbols": ["O", "O", "O", "O", "O", "O", "O", "O", "O", "O", "O", "O", "O", "O", "O", "O", "O", "O", "O", "O", "O", "O", "O", "O", "O", "O", "O", "O", "O", "O", "O", "O", "O", "Ti", "Ti", "Ti", "Ti", "Ti", "Ti", "Ti", "Ti", "Ti", "Ti", "Ti", "Ba", "Ba", "Ba", "Ba", "Ba", "Ba", "Ba", "Ba", "Ba", "Ba", "Ba", "O", "O", "O", "O", "O", "O", "O", "O", "O", "O", "O", "O", "O", "O", "O", "O", "O", "O", "O", "O", "O", "O", "O", "O", "O", "O", "O", "O", "O", "O", "O", "O", "O", "O", "O", "O", "O", "O", "O", "Zr", "Zr", "Zr", "Ge", "Ge", "Ge", "Ge", "Ge", "Ge", "Ge", "Zr", "Zr", "Zr", "Ba", "Ba", "Ba", "Ba", "Ba", "Ba", "Ba", "Ba", "Ba", "Ba", "Ba", "Ba", "Ba"], "cell": [[5.643, 0.0, 0.0], [0.0, 5.643, 0.0], [-0.002987, 0.0, 48.550881]], "positions": [[1.407798, 1.410812, 48.55082], [1.410785, 1.410812, 7.993655], [1.410785, 1.410812, 15.987371], [4.232285, 1.410688, 7.993777], [4.232285, 1.410688, 15.987493], [1.407728, 4.232312, 48.55082], [1.410715, 4.232312, 7.993655], [1.410715, 4.232312, 15.987371], [4.232215, 4.232188, 7.993777], [4.232215, 4.232188, 15.987493], [7.4e-05, 4.6e-05, 1.998429], [7.4e-05, 4.6e-05, 9.992145], [7.4e-05, 4.6e-05, 17.985861], [2.821426, 2.821546, 1.998429], [2.821426, 2.821546, 9.992145], [2.821426, 2.821546, 17.985861], [1.410785, 1.410812, 3.996919], [1.410785, 1.410812, 11.990635], [1.410785, 1.410812, 19.984351], [4.232285, 1.410688, 3.996797], [4.232285, 1.410688, 11.990513], [4.232285, 1.410688, 19.984229], [1.410715, 4.232312, 3.996919], [1.410715, 4.232312, 11.990635], [1.410715, 4.232312, 19.984351], [4.232215, 4.232188, 3.996797], [4.232215, 4.232188, 11.990513], [4.232215, 4.232188, 19.984229], [-7.4e-05, 5.642954, 5.995287], [-7.4e-05, 5.642954, 13.989003], [2.821574, 2.821454, 5.995287], [2.821574, 2.821454, 13.989003], [2.821574, 2.821454, 21.982719], [-0.0, -0.0, -0.0], [-0.0, -0.0, 7.993716], [-0.0, -0.0, 15.987432], [2.8215, 2.8215, 7.993716], [2.8215, 2.8215, 15.987432], [-0.0, -0.0, 3.996858], [-0.0, -0.0, 11.990574], [-0.0, -0.0, 19.98429], [2.8215, 2.8215, 3.996858], [2.8215, 2.8215, 11.990574], [2.8215, 2.8215, 19.98429], [2.821514, 5.642992, 1.998429], [2.821514, 5.642992, 9.992145], [2.821514, 5.642992, 17.985861], [-1.4e-05, 2.821492, 1.998429], [-1.4e-05, 2.821492, 9.992145], [-1.4e-05, 2.821492, 17.985861], [2.821486, 8e-06, 5.995287], [2.821486, 8e-06, 13.989003], [1.4e-05, 2.821508, 5.995287], [1.4e-05, 2.821508, 13.989003], [1.4e-05, 2.821508, 21.982719], [1.474417, 1.474685, 24.026296], [1.473498, 1.474685, 32.201115], [1.472579, 1.474685, 40.375934], [4.168122, 1.474617, 24.026557], [4.167203, 1.474617, 32.201376], [4.166284, 1.474617, 40.376195], [4.168352, 1.474617, 0.000133], [1.474418, 4.168383, 24.026291], [1.473499, 4.168383, 32.20111], [1.47258, 4.168383, 40.375929], [4.168123, 4.168315, 24.026551], [4.167204, 4.168315, 32.20137], [4.166285, 4.168315, 40.376189], [4.168353, 4.168315, 0.000127], [-0.000353, 2e-06, 26.147555], [-0.001272, 2e-06, 34.322374], [-0.002191, 2e-06, 42.497193], [2.820933, 2.821502, 25.992702], [2.820014, 2.821502, 34.167521], [2.819095, 2.821502, 42.34234], [1.346163, 1.346883, 28.113966], [1.345244, 1.346883, 36.288785], [1.344325, 1.346883, 44.463604], [4.295457, 1.346815, 28.113706], [4.294538, 1.346815, 36.288525], [4.293619, 1.346815, 44.463344], [1.346164, 4.296185, 28.113961], [1.345245, 4.296185, 36.28878], [1.344326, 4.296185, 44.463599], [4.295458, 4.296117, 28.113701], [4.294539, 4.296117, 36.28852], [4.29362, 4.296117, 44.463339], [-0.000107, 5.642998, 21.905293], [-0.001026, 5.642998, 30.080112], [-0.001945, 5.642998, 38.254931], [5.640136, 5.642998, 46.42975], [2.820688, 2.821498, 30.234964], [2.819769, 2.821498, 38.409783], [2.81885, 2.821498, 46.584602], [-0.00023, -0.0, 24.026424], [-0.001149, -0.0, 32.201243], [-0.002068, -0.0, 40.376062], [2.82127, 2.8215, 24.026424], [2.820351, 2.8215, 32.201243], [2.819432, 2.8215, 40.376062], [2.8215, 2.8215, 0.0], [-0.000689, -0.0, 28.113833], [-0.001608, -0.0, 36.288652], [-0.002527, -0.0, 44.463471], [2.820811, 2.8215, 28.113833], [2.819892, 2.8215, 36.288652], [2.818973, 2.8215, 44.463471], [2.821062, 6e-06, 26.070145], [2.820143, 6e-06, 34.244964], [2.819224, 6e-06, 42.419783], [-0.000481, 2.821506, 26.070112], [-0.0014, 2.821506, 34.244931], [-0.002319, 2.821506, 42.41975], [2.821478, 5.642994, 21.982702], [2.820559, 5.642994, 30.157521], [2.81964, 5.642994, 38.33234], [2.818721, 5.642994, 46.507159], [-0.000898, 2.821494, 30.157555], [-0.001817, 2.821494, 38.332374], [-0.002736, 2.821494, 46.507193]]}, "structure_after_relaxing_A": {"symbols": ["O", "O", "O", "O", "O", "O", "O", "O", "O", "O", "O", "O", "O", "O", "O", "O", "O", "O", "O", "O", "O", "O", "O", "O", "O", "O", "O", "O", "O", "O", "O", "O", "O", "Ti", "Ti", "Ti", "Ti", "Ti", "Ti", "Ti", "Ti", "Ti", "Ti", "Ti", "Ba", "Ba", "Ba", "Ba", "Ba", "Ba", "Ba", "Ba", "Ba", "Ba", "Ba", "O", "O", "O", "O", "O", "O", "O", "O", "O", "O", "O", "O", "O", "O", "O", "O", "O", "O", "O", "O", "O", "O", "O", "O", "O", "O", "O", "O", "O", "O", "O", "O", "O", "O", "O", "O", "O", "O", "O", "Zr", "Zr", "Zr", "Ge", "Ge", "Ge", "Ge", "Ge", "Ge", "Ge", "Zr", "Zr", "Zr", "Ba", "Ba", "Ba", "Ba", "Ba", "Ba", "Ba", "Ba", "Ba", "Ba", "Ba", "Ba", "Ba"], "cell": [[5.643, 0.0, 0.0], [0.0, 5.643, 0.0], [-0.002987, 0.0, 48.550881]], "positions": [[1.416155, 1.420823, 48.529853], [1.410785, 1.410812, 7.993655], [1.463287, 1.426455, 15.992696], [4.232285, 1.410688, 7.993777], [4.288442, 1.391596, 15.991145], [1.416085, 4.222301, 48.529853], [1.410715, 4.232312, 7.993655], [1.463217, 4.216669, 15.992696], [4.232215, 4.232188, 7.993777], [4.288372, 4.25128, 15.991145], [-0.013056, 4.6e-05, 1.972808], [7.4e-05, 4.6e-05, 9.992145], [-0.000122, 4.6e-05, 17.993146], [2.806649, 2.821546, 1.913981], [2.821426, 2.821546, 9.992145], [2.824235, 2.821546, 17.987282], [1.354528, 1.392107, 3.9744], [1.410785, 1.410812, 11.990635], [1.362503, 1.394222, 19.990832], [4.171054, 1.434127, 3.973186], [4.232285, 1.410688, 11.990513], [4.180105, 1.430867, 19.992662], [1.354458, 4.251017, 3.9744], [1.410715, 4.232312, 11.990635], [1.362433, 4.248902, 19.990832], [4.170984, 4.208749, 3.973186], [4.232215, 4.232188, 11.990513], [4.180035, 4.212009, 19.992662], [-0.014142, 5.642954, 5.994747], [-7.4e-05, 5.642954, 13.989003], [2.809127, 2.821454, 5.971347], [2.821574, 2.821454, 13.989003], [2.812458, 2.821454, 22.014612], [0.017892, 0.0, -0.046414], [0.0, 0.0, 7.993716], [-0.093202, 0.0, 15.979109], [2.8215, 2.8215, 7.993716], [2.726237, 2.8215, 16.006478], [0.106998, -0.0, 3.959491], [0.0, 0.0, 11.990574], [0.100456, -0.0, 19.964016], [2.92372, 2.8215, 3.98116], [2.8215, 2.8215, 11.990574], [2.918724, 2.8215, 20.025799], [2.843155, 5.642992, 1.955602], [2.821514, 5.642992, 9.992145], [2.826512, 5.642992, 17.98734], [0.014178, 2.821492, 1.95618], [-1.4e-05, 2.821492, 9.992145], [-0.000412, 2.821492, 17.988118], [2.838939, 8e-06, 5.989112], [2.821486, 8e-06, 13.989003], [0.016793, 2.821508, 5.989135], [1.4e-05, 2.821508, 13.989003], [0.018915, 2.821508, 21.982191], [1.478505, 1.477037, 24.035207], [1.473498, 1.474685, 32.201115], [1.473445, 1.475704, 40.389824], [4.166053, 1.478418, 24.035339], [4.167203, 1.474617, 32.201376], [4.165085, 1.475654, 40.389916], [4.211519, 1.429651, -0.020625], [1.478506, 4.166031, 24.035202], [1.473499, 4.168383, 32.20111], [1.473446, 4.167364, 40.389819], [4.166054, 4.164514, 24.035333], [4.167204, 4.168315, 32.20137], [4.165086, 4.167278, 40.38991], [4.21152, 4.213281, -0.020631], [-0.000202, 2e-06, 26.166989], [-0.001272, 2e-06, 34.322374], [-0.002898, 2e-06, 42.515752], [2.820996, 2.821502, 26.00249], [2.820014, 2.821502, 34.167521], [2.818906, 2.821502, 42.375566], [1.346572, 1.347177, 28.122664], [1.345244, 1.346883, 36.288785], [1.341367, 1.344279, 44.49895], [4.295215, 1.347173, 28.122226], [4.294538, 1.346815, 36.288525], [4.295656, 1.344457, 44.499857], [1.346573, 4.295891, 28.122659], [1.345245, 4.296185, 36.28878], [1.341368, 4.298789, 44.498945], [4.295216, 4.295759, 28.122221], [4.294539, 4.296117, 36.28852], [4.295657, 4.298475, 44.499852], [-0.017384, 5.642998, 21.954169], [-0.001148, 5.642998, 30.083831], [-0.001945, 5.642998, 38.254931], [5.640236, 5.642998, 46.524157], [2.820632, 2.821498, 30.239898], [2.819769, 2.821498, 38.409783], [2.813393, 2.821498, 46.630414], [0.001688, -0.0, 24.050813], [-0.001149, 0.0, 32.201243], [-0.002194, -0.0, 40.39078], [2.823005, 2.8215, 24.035737], [2.820351, 2.8215, 32.201243], [2.819267, 2.8215, 40.387828], [2.835129, 2.8215, 0.002754], [-0.000685, 0.0, 28.124591], [-0.001608, 0.0, 36.288652], [-0.002345, 0.0, 44.49893], [2.820768, 2.8215, 28.121418], [2.819892, 2.8215, 36.288652], [2.817867, 2.8215, 44.496752], [2.821613, 6e-06, 26.081447], [2.820143, 6e-06, 34.244964], [2.819088, 6e-06, 42.447801], [-0.000484, 2.821506, 26.081445], [-0.0014, 2.821506, 34.244931], [-0.002895, 2.821506, 42.447802], [2.837596, 5.642994, 21.982054], [2.820533, 5.642994, 30.162129], [2.81964, 5.642994, 38.33234], [2.823707, 5.642994, 46.57154], [-0.000943, 2.821494, 30.162141], [-0.001817, 2.821494, 38.332374], [-0.003793, 2.821494, 46.571614]]}}, "run_times": ["r²SCAN relaxation of a strained layer in the DFT code, 4 runs (20 atoms): 16 to 79 s each on 16 vCPUs (AMD EPYC, Intel Xeon).", "r²SCAN bands and permittivity of a strained layer in the DFT code, 2 runs (20 atoms): 61 to 70 s each on 16 vCPUs (AMD EPYC).", "r²SCAN, HSE06, dielectric-dependent hybrid and spin–orbit levels of a strained layer in the DFT code, 2 runs (20 atoms): 120 to 265 s each on 16 vCPUs (AMD EPYC, Intel Xeon).", "r²SCAN relaxation of the superlattice (120 atoms): 223 s on 16 vCPUs (AMD EPYC)."]}